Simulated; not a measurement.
{"formula": "RbIn4Br5", "space_group": "I4/m", "property": "band gap", "method": {"name": "HSE06, without phonons or spin–orbit coupling, but for the values that name the coupling", "program": "dft", "known_error": "In our tests on 31 oxides and halides of Zn, Cd, Ga, In, Ge, Sn or Sb, HSE06's gap was nearly always narrower than the measured one, by 0.55 eV on average."}, "notes": ["Coordinates of k are in the reciprocal axes of the conventional cell."], "values": {"band_gap_eV": 2.26, "gap_type": "direct", "valence_top_at": "zone-boundary point k = (0.5, 0, 0.5)", "conduction_bottom_at": "zone-boundary point k = (0.5, 0, 0.5)", "least_direct_gap_eV": 2.26, "band_gap_with_spin_orbit_eV": 2.23}, "structure": {"cell": {"a": 10.455, "c": 6.608}, "sites": [["Rb", "2a", 0, 0, 0], ["In", "8h", 0.2005, 0.3979, 0], ["Br", "2b", 0, 0, 0.5], ["Br", "8h", 0.0965, 0.6901, 0]], "relaxed_in": "r²SCAN+rVV10", "starting_structure": "a calculated one from the Alexandria database"}, "ground_state": {"method": "r²SCAN+rVV10", "program": "dft", "energy_above_hull_meV_per_atom": 70, "band_gap_eV": 1.83, "magnetic_order": "none"}, "notes_on_the_results": {"notes": ["The gap with spin–orbit coupling is HSE06's, less the 0.03 eV that the coupling takes from the gap in r²SCAN on this structure."]}, "run_times": {"this_property": ["HSE06 single point with band energies (10 atoms, 45 k-points, bands at 2 k-points): 11 s on 16 vCPUs (AMD EPYC).", "r²SCAN single point, 2 runs (10 atoms): 8 s (32 k-points) and 13 s (108 k-points) on 4 vCPUs (Intel Xeon).", "r²SCAN single point with band energies, 2 runs (10 atoms, 32 k-points): 11 s (bands at 24 k-points) and 17 s (bands at 38 k-points) on 4 vCPUs (Intel Xeon).", "r²SCAN+SOC single point with band energies (10 atoms, 32 k-points, with a search for the band edges over many further k-points): 24 s on 16 vCPUs (Intel Xeon).", "Together these used 13 vCPU-minutes.", "Of these, the runs added for a study of the band edges with spin–orbit coupling (methods run: r²SCAN, r²SCAN+SOC) used 9.7 vCPU-minutes.", "A calculation may also rest on runs that weren't added for it."]}}